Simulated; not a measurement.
{"formula": "Sr2P7Br", "space_group": "P2_13", "property": "infrared spectrum", "method": {"name": "r²SCAN, from the harmonic vibrations at Γ and the Born charges", "program": "dft", "known_error": "In our tests of r²SCAN on 200 measured infrared and Raman lines of 41 crystals, half of the frequencies were within 1.6% and nine in ten within 7%, soft ones worst, but no intensity was compared with a measurement."}, "notes": ["By symmetry, the optical modes are 10A + 10E, seen in Raman spectra alone; and 29T, seen in both Raman and infrared spectra.", "Only a few kinds of bond are examined in naming a mode's motion, so it may also stretch others.", "The lines are at their harmonic, transverse frequencies. Stability away from Γ wasn't calculated. Intensities are areas, averaged over directions and for a mole of the formula as it's written. A relative one has the largest as 100, and is null where symmetry forbids the line. Only the main shares of the kinetic energy are given.", "The remaining notes are on the crystal's structure and ground state.", "The gap in r²SCAN is typically 20 to 30% too narrow, by our tests."], "caution": "Some of these results are doubtful; see the notes after them.", "structure": {"cell": {"a": 9.892}, "sites": [["Sr", "4a", 0.087, 0.087, 0.087], ["Sr", "4a", 0.3516, 0.3516, 0.3516], ["P", "4a", 0.5356, 0.5356, 0.5356], ["P", "12b", 0.0572, 0.3819, 0.2175], ["P", "12b", 0.1119, 0.77, 0.2021], ["Br", "4a", 0.9039, 0.9039, 0.9039]], "relaxed_in": "r²SCAN", "starting_structure": "a calculated one from the Materials Project"}, "values": {"infrared_active_lines": 29, "strongest_line_cm-1": 131, "its_intensity_km_per_mol": 403, "total_intensity_km_per_mol": 1090, "highest_polar_longitudinal_frequency_cm-1": 468, "lines": [{"frequency_cm-1": 19, "symmetry": "E", "relative_intensity": null, "raman_active": true, "kinetic_energy": "Sr 55%, Br 38%"}, {"frequency_cm-1": 29, "symmetry": "T", "relative_intensity": 41, "raman_active": true, "kinetic_energy": "Sr 54%, Br 41%"}, {"frequency_cm-1": 52, "symmetry": "T", "relative_intensity": 1, "raman_active": true, "kinetic_energy": "Br 89%"}, {"frequency_cm-1": 57, "symmetry": "E", "relative_intensity": null, "raman_active": true, "kinetic_energy": "Br 52%, Sr 43%"}, {"frequency_cm-1": 59, "symmetry": "T", "relative_intensity": 4, "raman_active": true, "kinetic_energy": "Sr 94%"}, {"frequency_cm-1": 66, "symmetry": "A", "relative_intensity": null, "raman_active": true, "kinetic_energy": "P 65%, Sr 27%", "motion": "shifts P₇ groups"}, {"frequency_cm-1": 67, "symmetry": "T", "relative_intensity": 3, "raman_active": true, "kinetic_energy": "Sr 46%, Br 43%"}, {"frequency_cm-1": 69, "symmetry": "A", "relative_intensity": null, "raman_active": true, "kinetic_energy": "Sr 57%, P 34%"}, {"frequency_cm-1": 79, "symmetry": "T", "relative_intensity": 1, "raman_active": true, "kinetic_energy": "Sr 44%, P 43%"}, {"frequency_cm-1": 80, "symmetry": "E", "relative_intensity": null, "raman_active": true, "kinetic_energy": "Sr 53%, P 40%"}, {"frequency_cm-1": 91, "symmetry": "T", "relative_intensity": 27, "raman_active": true, "kinetic_energy": "Sr 54%, Br 25%, P 21%"}, {"frequency_cm-1": 98, "symmetry": "T", "relative_intensity": 0, "raman_active": true, "kinetic_energy": "P 91%", "motion": "turns P₇ groups"}, {"frequency_cm-1": 100, "symmetry": "A", "relative_intensity": null, "raman_active": true, "kinetic_energy": "Sr 72%, P 18%"}, {"frequency_cm-1": 108, "symmetry": "T", "relative_intensity": 0, "raman_active": true, "kinetic_energy": "P 85%", "motion": "turns P₇ groups"}, {"frequency_cm-1": 109, "symmetry": "T", "relative_intensity": 9, "raman_active": true, "kinetic_energy": "Sr 56%, P 28%, Br 16%"}, {"frequency_cm-1": 110, "symmetry": "E", "relative_intensity": null, "raman_active": true, "kinetic_energy": "P 91%", "motion": "turns P₇ groups"}, {"frequency_cm-1": 114, "symmetry": "T", "relative_intensity": 9, "raman_active": true, "kinetic_energy": "P 51%, Sr 46%"}, {"frequency_cm-1": 115, "symmetry": "A", "relative_intensity": null, "raman_active": true, "kinetic_energy": "Br 72%, P 19%"}, {"frequency_cm-1": 121, "symmetry": "T", "relative_intensity": 0, "raman_active": true, "kinetic_energy": "P 60%, Sr 27%"}, {"frequency_cm-1": 131, "symmetry": "T", "relative_intensity": 100, "raman_active": true, "kinetic_energy": "P 55%, Sr 43%"}, {"frequency_cm-1": 131, "symmetry": "E", "relative_intensity": null, "raman_active": true, "kinetic_energy": "P 63%, Sr 36%"}, {"frequency_cm-1": 137, "symmetry": "T", "relative_intensity": 1, "raman_active": true, "kinetic_energy": "Sr 46%, P 29%, Br 24%"}, {"frequency_cm-1": 160, "symmetry": "T", "relative_intensity": 3, "raman_active": true, "kinetic_energy": "P 80%, Sr 19%", "motion": "turns P₇ groups"}, {"frequency_cm-1": 176, "symmetry": "A", "relative_intensity": null, "raman_active": true, "kinetic_energy": "P 67%, Sr 31%", "motion": "turns P₇ groups"}, {"frequency_cm-1": 230, "symmetry": "A", "relative_intensity": null, "raman_active": true, "kinetic_energy": "P 100%", "motion": "bends P₇ groups"}, {"frequency_cm-1": 230, "symmetry": "T", "relative_intensity": 0, "raman_active": true, "kinetic_energy": "P 100%", "motion": "bends P₇ groups"}, {"frequency_cm-1": 238, "symmetry": "E", "relative_intensity": null, "raman_active": true, "kinetic_energy": "P 96%", "motion": "bends P₇ groups"}, {"frequency_cm-1": 239, "symmetry": "T", "relative_intensity": 3, "raman_active": true, "kinetic_energy": "P 98%", "motion": "bends P₇ groups"}, {"frequency_cm-1": 242, "symmetry": "T", "relative_intensity": 19, "raman_active": true, "kinetic_energy": "P 92%", "motion": "bends P₇ groups"}, {"frequency_cm-1": 285, "symmetry": "T", "relative_intensity": 0, "raman_active": true, "kinetic_energy": "P 100%", "motion": "bends P₇ groups"}, {"frequency_cm-1": 288, "symmetry": "E", "relative_intensity": null, "raman_active": true, "kinetic_energy": "P 99%", "motion": "bends P₇ groups"}, {"frequency_cm-1": 291, "symmetry": "T", "relative_intensity": 0, "raman_active": true, "kinetic_energy": "P 99%", "motion": "bends P₇ groups"}, {"frequency_cm-1": 318, "symmetry": "T", "relative_intensity": 4, "raman_active": true, "kinetic_energy": "P 100%", "motion": "stretches P–P"}, {"frequency_cm-1": 319, "symmetry": "T", "relative_intensity": 0, "raman_active": true, "kinetic_energy": "P 99%", "motion": "stretches P–P"}, {"frequency_cm-1": 321, "symmetry": "E", "relative_intensity": null, "raman_active": true, "kinetic_energy": "P 99%", "motion": "stretches P–P antisymmetrically"}, {"frequency_cm-1": 336, "symmetry": "T", "relative_intensity": 0, "raman_active": true, "kinetic_energy": "P 99%", "motion": "bends P₇ groups"}, {"frequency_cm-1": 341, "symmetry": "A", "relative_intensity": null, "raman_active": true, "kinetic_energy": "P 98%", "motion": "bends P₇ groups"}, {"frequency_cm-1": 424, "symmetry": "T", "relative_intensity": 0, "raman_active": true, "kinetic_energy": "P 100%", "motion": "stretches P–P"}, {"frequency_cm-1": 425, "symmetry": "A", "relative_intensity": null, "raman_active": true, "kinetic_energy": "P 100%", "motion": "stretches P–P"}, {"frequency_cm-1": 427, "symmetry": "T", "relative_intensity": 0, "raman_active": true, "kinetic_energy": "P 100%", "motion": "stretches P–P"}, {"frequency_cm-1": 428, "symmetry": "A", "relative_intensity": null, "raman_active": true, "kinetic_energy": "P 100%", "motion": "stretches P–P"}, {"frequency_cm-1": 447, "symmetry": "A", "relative_intensity": null, "raman_active": true, "kinetic_energy": "P 100%", "motion": "stretches P–P"}, {"frequency_cm-1": 447, "symmetry": "T", "relative_intensity": 2, "raman_active": true, "kinetic_energy": "P 100%", "motion": "stretches P–P antisymmetrically"}, {"frequency_cm-1": 448, "symmetry": "E", "relative_intensity": null, "raman_active": true, "kinetic_energy": "P 100%", "motion": "stretches P–P antisymmetrically"}, {"frequency_cm-1": 449, "symmetry": "T", "relative_intensity": 14, "raman_active": true, "kinetic_energy": "P 100%", "motion": "stretches P–P antisymmetrically"}, {"frequency_cm-1": 452, "symmetry": "T", "relative_intensity": 11, "raman_active": true, "kinetic_energy": "P 100%", "motion": "stretches P–P"}, {"frequency_cm-1": 463, "symmetry": "E", "relative_intensity": null, "raman_active": true, "kinetic_energy": "P 100%", "motion": "stretches P–P"}, {"frequency_cm-1": 463, "symmetry": "T", "relative_intensity": 9, "raman_active": true, "kinetic_energy": "P 100%", "motion": "stretches P–P"}, {"frequency_cm-1": 467, "symmetry": "T", "relative_intensity": 6, "raman_active": true, "kinetic_energy": "P 100%", "motion": "stretches P–P"}]}, "ground_state": {"method": "r²SCAN", "program": "dft", "energy_above_hull_meV_per_atom": 0, "magnetic_order": "none"}, "notes_on_the_results": {"notes": ["The Born charges, as means over directions and each element's atoms, are 2.75 for Sr, −0.54 for P and −1.70 for Br. A line's dipole needn't follow from the mean Born charges, since their principal values run from 1.19 to 3.69 for Sr, from −1.27 to 0.34 for P and from −2.16 to −1.47 for Br. A flat surface's strongest phonon polariton, at which the permittivity is −1, lies at 148 cm⁻¹.", "The lowest vibration at Γ, at 19 cm⁻¹, is too near zero to tell whether the crystal would distort."]}, "run_times": {"this_property": ["r²SCAN DFPT Γ-point phonons, permittivity and Born charges with their ground state (40 atoms, 3×3×3 k-mesh, further k-points of its own for the field's response): 6.8 min on 16 vCPUs (Intel Xeon).", "r²SCAN DFPT Γ-point phonons with their ground state (40 atoms, 54 k-points): 9.2 min on 16 vCPUs (Intel Xeon).", "Together these used 4.3 vCPU-hours."]}}